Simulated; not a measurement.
{"material": "amorphous SiO₂/largely crystalline HfO₂ with an oxide layer of 75% Th and 25% B", "family": "dipole layers between amorphous silica and largely crystalline hafnia", "design": {"dopant": "B", "codopant": "Th", "share": 75}, "added_cations_1e14_per_cm2": {"B": 1.81, "Th": 5.44}, "method": "Learned potentials made this structure. NEP89 quenched the two films, and PET-MAD relaxed them, and then, with every mass set to 25 u, melted the middle of the stack at 5000 K, held it at 3200 K for 4.5 ps, cooled it to 1400 K in 9 ps and then to 100 K, and relaxed it. r²SCAN at 500 eV (PAW, Γ point, dipole correction) then relaxed it for up to 12 steps, towards 0.12 eV/Å. Atoms tagged 0 stayed where the potentials put them, and those tagged 2 moved as one body. The undoped stacks' and crystalline oxides' values were calculated beforehand in the DFT code, with the same PAW files. A threshold shift is the vacuum step of a blank, which is the same stack with a layer of HfO₂, less this stack's.", "check_against_measurements": "This method missed its check: for six elements, differences between mean shifts were 0.32 V off, where 0.25 was allowed and predicting no change gives 0.44. That supports a large change's direction, and not its size. The other quantities are unchecked. No measured shift was compared for B. No measured shift was compared for Th.", "limits": "There is no silicon channel, gate metal or fixed charge, and the layer was put at the interface by hand. The potentials have no explicit long-range electrostatics. PET-MAD's energies favour large dipoles more than r²SCAN's do, so it probably exaggerates differences between layers. The slab's free faces can set its gap. The melt's height is fixed by an assumed volume for each oxide, which the added thickness mostly repeats.", "note": "This is one small glass. Its step scatters from glass to glass by 0.6 to 1.2 V, depending on the layer, so only the mean of many is a prediction. A state's shares are as the DFT code divides it among the atoms, and another division would give other shares.", "zero_of_the_shifts": "The blank only adds HfO₂ to HfO₂, which should shift nothing, yet its vacuum step lies 0.26 ± 0.05 V from that of the stack with no layer, for an unknown cause. So the zero of these shifts is unsure by about that much, and those from the blank were mostly more negative than the measured ones.", "threshold_shift_of_all_cells_V": {"mean": -0.376, "standard_error": 0.064, "cells": 128, "mean_from_the_stack_with_no_layer": -0.111}, "r2SCAN": {"vacuum_step_hafnia_less_silica_eV": -1.275, "slab_gap_eV": 4.491, "highest_filled_state_shares": {"O": 0.94, "Si": 0.0, "Hf": 0.04, "Th": 0.02, "B": 0.0}, "lowest_empty_state_shares": {"O": 0.4, "Si": 0.0, "Hf": 0.6, "Th": 0.0, "B": 0.0}, "threshold_shift_V": -0.245, "largest_force_left_eV_per_angstrom": 0.058, "dopants": {"B": {"effective_coordination_number": 2.99, "oxygen_bond_angstrom": 1.372, "share_of_its_oxygens_on_Si": 0.17, "share_of_its_oxygens_on_Hf": 0.33}, "Th": {"effective_coordination_number": 5.39, "oxygen_bond_angstrom": 2.318, "share_of_its_oxygens_on_Si": 0.31, "share_of_its_oxygens_on_Hf": 0.55}}, "Si_O_Si_bridges": 42, "oxygens_on_one_Si": 12, "O_O_bonds": 0}, "structure_from_the_learned_potentials": {"cell_angstrom": [10.5, 10.5, 30.0], "elements": "O Si O Si O O O Si O O Si Si O O Si Si O Si O Si O O O O O O Si O O Si Si O Si O O O O O O O O O Si O Si Si Si Si O O O O O O O O Si Si O O O O Si Si O O Si O O O O Si O O Hf O Hf O O O O O O O Hf Hf O Hf O O O O O O O O O O O Hf O Hf O O O Hf Hf O Hf O Hf O O O O Hf O O O O O Hf Hf Hf O Hf O Hf O O O O O Hf Hf O Hf Hf Hf O Hf O Hf O Th O O O O Th O O O Th B Th O O O Th O O B O Th O O", "tags": "10011010111001110001011000111001110010000001100101111000100010110011111012112111111111122212211122222221211122212221212122211111222121122221112211111111111111111111111", "positions_angstrom": [[0.103, 2.795, 11.842], [8.084, 5.656, 6.812], [2.458, 1.23, 8.008], [1.521, 2.181, 11.337], [4.176, 6.112, 10.127], [4.621, 7.228, 5.717], [2.24, 3.005, 10.119], [8.967, 0.831, 7.396], [1.375, 8.858, 16.967], [5.447, 8.19, 10.744], [4.061, 2.604, 13.227], [7.81, 8.662, 7.013], [7.625, 8.585, 8.646], [8.573, 7.025, 10.866], [2.009, 7.195, 12.534], [6.438, 9.051, 9.737], [8.011, 5.58, 8.44], [2.859, 3.557, 5.979], [8.404, 7.239, 6.485], [4.869, 6.789, 11.422], [5.014, 1.647, 7.455], [5.383, 5.746, 17.291], [3.865, 3.922, 14.123], [6.356, 9.006, 6.381], [0.539, 3.223, 8.177], [4.599, 8.04, 8.18], [6.339, 2.032, 11.462], [9.178, 4.481, 10.419], [3.693, 7.102, 12.58], [5.016, 5.669, 6.131], [3.93, 6.607, 8.606], [7.927, 2.4, 11.578], [1.231, 7.397, 9.434], [1.35, 5.78, 13.022], [9.648, 1.973, 6.448], [4.716, 5.544, 7.709], [1.172, 0.741, 10.669], [10.43, 6.488, 9.164], [6.643, 5.344, 6.047], [5.637, 10.237, 8.97], [2.336, 6.854, 8.364], [2.965, 3.714, 7.59], [6.07, 1.26, 8.602], [5.291, 3.002, 12.245], [4.534, 1.095, 15.832], [10.417, 3.417, 6.658], [4.815, 8.59, 6.651], [8.637, 8.571, 11.475], [9.85, 0.458, 8.691], [9.933, 9.448, 11.134], [7.477, 9.518, 10.888], [3.044, 1.621, 16.231], [1.698, 7.264, 10.96], [3.967, 4.629, 5.384], [7.546, 1.38, 7.954], [0.984, 8.976, 9.256], [9.129, 3.498, 11.71], [3.644, 0.997, 6.866], [3.87, 9.921, 6.436], [9.304, 4.615, 6.427], [5.974, 0.587, 12.054], [1.226, 3.705, 5.675], [9.017, 5.907, 9.702], [0.774, 5.58, 14.552], [8.76, 9.914, 6.608], [3.258, 1.998, 5.619], [0.188, 10.215, 9.896], [7.481, 4.847, 17.911], [5.963, 2.194, 9.889], [6.032, 6.018, 12.199], [8.283, 8.409, 13.065], [2.073, 2.758, 8.543], [10.134, 7.705, 18.885], [3.264, 9.109, 22.794], [8.617, 3.729, 19.274], [1.535, 10.362, 20.719], [1.511, 7.995, 23.08], [1.484, 8.362, 13.503], [8.453, 10.458, 20.538], [1.463, 2.475, 20.943], [6.822, 5.125, 15.567], [6.912, 7.822, 18.846], [5.018, 2.446, 20.913], [2.656, 2.149, 12.503], [1.471, 8.959, 18.989], [3.426, 6.529, 20.468], [10.355, 10.236, 18.882], [10.262, 0.082, 24.182], [8.51, 4.18, 24.609], [5.009, 4.179, 24.616], [9.971, 6.565, 14.799], [8.513, 1.374, 24.558], [1.514, 9.434, 24.606], [2.801, 4.878, 19.577], [5.076, 10.451, 20.351], [7.37, 0.295, 14.777], [10.261, 9.11, 22.793], [8.51, 9.432, 24.608], [5.011, 6.622, 24.559], [3.263, 5.329, 24.185], [10.258, 1.332, 22.598], [3.264, 0.079, 24.185], [1.508, 6.624, 24.551], [10.485, 4.891, 19.329], [1.507, 1.375, 24.555], [10.26, 0.986, 20.501], [10.088, 6.514, 20.465], [8.679, 9.561, 16.874], [6.762, 0.08, 24.185], [3.264, 3.86, 22.794], [8.51, 2.744, 23.083], [8.533, 2.518, 20.983], [6.758, 3.861, 22.795], [3.263, 1.333, 22.603], [5.012, 9.431, 24.612], [7.511, 0.818, 16.663], [6.756, 6.583, 22.603], [0.27, 0.647, 14.979], [6.759, 9.111, 22.793], [4.888, 10.015, 16.05], [10.261, 6.582, 22.598], [8.51, 7.995, 23.082], [6.76, 5.329, 24.187], [0.042, 2.388, 15.762], [8.302, 5.286, 20.524], [6.749, 1.147, 20.457], [5.033, 7.796, 20.936], [3.284, 0.962, 20.46], [1.514, 4.182, 24.608], [3.263, 6.583, 22.601], [5.015, 1.374, 24.561], [3.243, 7.633, 18.829], [8.513, 6.621, 24.552], [8.597, 9.138, 18.896], [1.445, 3.469, 19.196], [10.262, 3.858, 22.793], [5.011, 7.993, 23.084], [1.513, 2.744, 23.081], [10.262, 5.33, 24.182], [3.093, 10.225, 18.748], [6.769, 6.66, 20.489], [10.157, 2.381, 19.012], [5.01, 2.743, 23.085], [6.76, 1.335, 22.601], [0.132, 8.953, 15.29], [8.528, 7.811, 20.948], [8.764, 4.399, 12.982], [3.609, 3.912, 16.804], [6.906, 10.496, 18.496], [7.722, 6.141, 13.737], [3.176, 2.315, 18.97], [5.858, 7.51, 14.534], [1.428, 3.024, 17.117], [4.957, 3.726, 18.758], [6.655, 5.277, 16.922], [4.23, 5.751, 15.243], [6.943, 2.548, 19.011], [2.053, 6.051, 15.473], [0.37, 4.021, 14.75], [6.037, 9.608, 13.674], [4.526, 1.297, 14.184], [1.492, 7.459, 20.813], [2.765, 2.865, 16.713], [5.682, 1.896, 16.65], [4.963, 9.09, 18.43], [8.796, 2.307, 16.595], [5.245, 5.367, 20.25]]}, "structure_after_r2SCAN": {"cell_angstrom": [10.5, 10.5, 30.0], "elements": "O Si O Si O O O Si O O Si Si O O Si Si O Si O Si O O O O O O Si O O Si Si O Si O O O O O O O O O Si O Si Si Si Si O O O O O O O O Si Si O O O O Si Si O O Si O O O O Si O O Hf O Hf O O O O O O O Hf Hf O Hf O O O O O O O O O O O Hf O Hf O O O Hf Hf O Hf O Hf O O O O Hf O O O O O Hf Hf Hf O Hf O Hf O O O O O Hf Hf O Hf Hf Hf O Hf O Hf O Th O O O O Th O O O Th B Th O O O Th O O B O Th O O", "tags": "10011010111001110001011000111001110010000001100101111000100010110011111012112111111111122212211122222221211122212221212122211111222121122221112211111111111111111111111", "positions_angstrom": [[0.08, 2.824, 11.814], [8.084, 5.656, 6.812], [2.458, 1.23, 8.008], [1.505, 2.22, 11.32], [4.216, 6.145, 10.131], [4.621, 7.228, 5.717], [2.235, 3.042, 10.109], [8.967, 0.831, 7.396], [1.456, 9.107, 16.773], [5.537, 8.204, 10.756], [4.039, 2.729, 13.143], [7.81, 8.662, 7.013], [7.625, 8.585, 8.646], [8.57, 7.092, 10.86], [2.066, 7.347, 12.49], [6.473, 9.087, 9.736], [8.011, 5.58, 8.44], [2.859, 3.557, 5.979], [8.404, 7.239, 6.485], [4.919, 6.822, 11.421], [5.014, 1.647, 7.455], [5.42, 6.032, 17.169], [3.799, 4.071, 13.978], [6.356, 9.006, 6.381], [0.539, 3.223, 8.177], [4.599, 8.04, 8.18], [6.317, 2.099, 11.416], [9.157, 4.531, 10.441], [3.745, 7.21, 12.552], [5.016, 5.669, 6.131], [3.93, 6.607, 8.606], [7.903, 2.45, 11.579], [1.232, 7.402, 9.421], [1.383, 5.967, 13.015], [9.648, 1.973, 6.448], [4.716, 5.544, 7.709], [1.194, 0.777, 10.637], [10.43, 6.488, 9.164], [6.643, 5.344, 6.047], [5.637, 10.237, 8.97], [2.336, 6.854, 8.364], [2.965, 3.714, 7.59], [6.07, 1.26, 8.602], [5.26, 3.096, 12.144], [4.585, 1.227, 15.733], [10.417, 3.417, 6.658], [4.815, 8.59, 6.651], [8.653, 8.654, 11.448], [9.85, 0.458, 8.691], [9.974, 9.493, 11.138], [7.526, 9.623, 10.835], [3.107, 1.776, 16.128], [1.76, 7.307, 10.921], [3.967, 4.629, 5.384], [7.546, 1.38, 7.954], [0.984, 8.976, 9.256], [9.108, 3.541, 11.726], [3.644, 0.997, 6.866], [3.87, 9.921, 6.436], [9.304, 4.615, 6.427], [5.926, 0.645, 11.957], [1.226, 3.705, 5.675], [9.006, 5.941, 9.706], [0.823, 5.827, 14.552], [8.76, 9.914, 6.608], [3.258, 1.998, 5.619], [0.217, 10.238, 9.882], [7.456, 5.092, 17.88], [5.97, 2.25, 9.839], [6.048, 6.033, 12.219], [8.301, 8.531, 13.032], [2.073, 2.758, 8.543], [10.273, 7.88, 18.69], [3.412, 9.282, 22.6], [8.761, 3.888, 19.083], [1.682, 10.542, 20.54], [1.66, 8.167, 22.886], [1.58, 8.581, 13.385], [8.599, 10.639, 20.374], [1.604, 2.651, 20.768], [6.889, 5.272, 15.516], [7.08, 7.992, 18.665], [5.167, 2.63, 20.722], [2.639, 2.183, 12.483], [1.617, 9.145, 18.757], [3.562, 6.717, 20.284], [10.492, 10.418, 18.721], [10.411, 0.254, 23.989], [8.659, 4.352, 24.415], [5.158, 4.351, 24.422], [10.025, 6.829, 14.743], [8.662, 1.546, 24.364], [1.662, 9.606, 24.413], [2.951, 5.052, 19.425], [5.221, 10.633, 20.187], [7.388, 0.486, 14.703], [10.41, 9.282, 22.6], [8.659, 9.604, 24.415], [5.16, 6.794, 24.365], [3.412, 5.502, 23.991], [10.407, 1.504, 22.404], [3.412, 0.251, 23.992], [1.657, 6.796, 24.358], [10.617, 5.065, 19.142], [1.656, 1.547, 24.361], [10.418, 1.164, 20.318], [10.241, 6.698, 20.265], [8.834, 9.801, 16.712], [6.91, 0.252, 23.991], [3.413, 4.032, 22.6], [8.658, 2.916, 22.889], [8.686, 2.707, 20.786], [6.906, 4.033, 22.601], [3.412, 1.505, 22.409], [5.161, 9.603, 24.418], [7.623, 1.054, 16.548], [6.905, 6.756, 22.409], [0.255, 0.954, 14.855], [6.908, 9.283, 22.599], [4.887, 10.135, 15.915], [10.41, 6.754, 22.405], [8.659, 8.167, 22.889], [6.909, 5.501, 23.993], [0.088, 2.649, 15.717], [8.466, 5.455, 20.345], [6.895, 1.308, 20.275], [5.186, 7.983, 20.718], [3.418, 1.132, 20.27], [1.663, 4.354, 24.415], [3.411, 6.755, 22.407], [5.164, 1.546, 24.367], [3.357, 7.808, 18.639], [8.662, 6.793, 24.359], [8.746, 9.32, 18.736], [1.586, 3.668, 19.036], [10.411, 4.03, 22.6], [5.16, 8.165, 22.89], [1.662, 2.916, 22.887], [10.411, 5.502, 23.988], [3.252, 10.395, 18.573], [6.931, 6.802, 20.287], [10.316, 2.548, 18.813], [5.159, 2.915, 22.892], [6.909, 1.507, 22.407], [0.154, 9.236, 15.13], [8.675, 7.987, 20.76], [8.76, 4.446, 12.999], [3.785, 4.053, 16.653], [7.04, 10.648, 18.34], [7.806, 6.268, 13.708], [3.306, 2.491, 18.788], [5.931, 7.638, 14.463], [1.571, 3.28, 16.968], [5.103, 3.898, 18.637], [6.678, 5.527, 16.846], [4.27, 5.886, 15.11], [7.09, 2.698, 18.821], [2.107, 6.262, 15.456], [0.358, 4.294, 14.746], [6.037, 9.732, 13.634], [4.591, 1.475, 14.106], [1.632, 7.628, 20.643], [2.893, 3.04, 16.587], [5.737, 1.997, 16.568], [5.117, 9.234, 18.302], [8.833, 2.618, 16.551], [5.372, 5.546, 20.117]]}, "run_times": ["melt and quench of 2 cells with the learned potential PET-MAD, 64 runs (167 atoms): 2,367 to 5,486 s each on 4 vCPUs (AMD EPYC, Intel Xeon).", "r²SCAN relaxation, 128 runs (167 atoms): 151 to 1,305 s each on 16 vCPUs (AMD EPYC, Intel Xeon).", "HSE06 single point, 4 runs (167 atoms): 779 to 1,494 s each on 16 vCPUs (AMD EPYC, Intel Xeon)."]}